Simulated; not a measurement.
{"formula": "MgPdCuZn", "space_group": "F-43m", "property": "relaxed structure and formation energy", "method": {"name": "r²SCAN", "program": "dft", "known_error": "On alloys and other crystals with few anions or none in our tests, it missed measured formation enthalpies by 0.05 eV per atom and volumes by 1.5% on average. Its competing phases and elements may have used any of our builds. Put on one zero, their energies agreed within 0.13 meV per atom in nine of ten, but about one magnetic run in fifty ended in another state."}, "notes": ["A learned potential took the relaxation's first steps, and DFT finished it. No distortion of lower symmetry was looked for, except any that an order of spins or orbitals brings, so the crystal may be unstable against one.", "The hull is built from a list of measured and predicted phases of these elements, in the same method. Most of those were relaxed by a learned potential and then loosely by DFT, which in a few left the potential's cell as it was.", "In our tests the cohesive energies of 22 transition metals missed by 0.4 eV per atom on average, and a compound carries its elements' errors in proportion.", "The states at the Fermi level are averaged over about 0.1 eV.", "Our list of phases has no other structure of this formula, so none was compared."], "values": {"formation_energy_eV_per_atom": -0.365, "energy_above_hull_meV_per_atom": 54, "cohesive_energy_eV_per_atom": 3.16, "band_gap_eV": 0.0, "states_at_fermi_level_per_eV_per_atom": 0.31, "unenhanced_sommerfeld_coefficient_mJ_per_K2_per_mol_of_atoms": 0.72, "density_g_per_cm3": 7.58, "volume_Å3_per_atom": 14.22, "magnetic_order": "none", "dimensions_of_bonding": 3, "is_polar": false, "nearest_neighbours_Å": {"Mg–Cu": 2.64, "Mg–Pd": 2.64, "Pd–Zn": 2.64}, "neighbours": {"Mg": "4 Pd at 2.64 Å, 4 Cu at 2.64 Å and 6 Zn at 3.05 Å", "Pd": "4 Zn at 2.64 Å, 4 Mg at 2.64 Å and 6 Cu at 3.05 Å", "Cu": "4 Mg at 2.64 Å, 4 Zn at 2.64 Å and 6 Pd at 3.05 Å", "Zn": "4 Pd at 2.64 Å, 4 Cu at 2.64 Å and 6 Mg at 3.05 Å"}, "lowest_mixture_of_other_formulas": [{"formula": "Cu3Zn", "space_group": "Pm-3m", "share_of_atoms": 0.333, "formation_energy_eV_per_atom": -0.076, "structure_is_by_analogy": true}, {"formula": "MgPd", "space_group": "Pm-3m", "share_of_atoms": 0.25, "formation_energy_eV_per_atom": -0.717, "structure_is_from": "the Materials Project"}, {"formula": "Mg2PdZn3", "space_group": "R-3m", "share_of_atoms": 0.25, "formation_energy_eV_per_atom": -0.409, "structure_is_from": "Alexandria"}, {"formula": "MgPd2Zn", "space_group": "P4/mmm", "share_of_atoms": 0.167, "formation_energy_eV_per_atom": -0.67, "structure_is_from": "OQMD"}], "energy_above_that_mixture_meV_per_atom": 54}, "structure": {"cell": {"a": 6.104}, "sites": [["Mg", "4a", 0, 0, 0], ["Pd", "4c", 0.25, 0.25, 0.25], ["Cu", "4d", 0.75, 0.75, 0.75], ["Zn", "4b", 0.5, 0.5, 0.5]], "relaxed_in": "r²SCAN", "before_relaxation": {"source": "a calculated one from the Open Quantum Materials Database", "space_group": "F-43m", "cell": {"a": 6.167}, "sites": [["Mg", "4a", 0, 0, 0], ["Pd", "4c", 0.25, 0.25, 0.25], ["Cu", "4d", 0.75, 0.75, 0.75], ["Zn", "4b", 0.5, 0.5, 0.5]]}}, "notes_on_the_results": {"notes": ["The formation energy is relative to hcp Mg, fcc Pd (ferromagnetic in r²SCAN, unlike the real metal; the moments lower that metal by about 10 meV per Pd atom), fcc Cu and hcp Zn.", "No lower state came from starting with parallel spins."]}, "run_times": {"relaxation_and_ground_state": ["The learned potential PET-MAD, first guess at the structure, which DFT may not use (4 atoms): 17 s on 4 vCPUs (AMD EPYC).", "r²SCAN single point, 4 runs (4 atoms): from 4 s to 7 s (both of those: 8×8×8 k-mesh, spin-polarised, light settings) on 4 vCPUs (AMD EPYC), summing to 22 s.", "r²SCAN relaxation, 2 runs (4 atoms, 4 steps): 7 s (9×9×9 k-mesh) and 12 s (16×16×16 k-mesh) on 4 vCPUs (AMD EPYC).", "r²SCAN single point with band energies (4 atoms, 9×9×9 k-mesh, bands at 132 k-points): 10 s on 4 vCPUs (AMD EPYC).", "Together these used 4.5 vCPU-minutes."]}}